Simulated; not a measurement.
{"formula": "CoSbS", "space_group": "Pbca", "property": "Bader charges", "method": {"name": "r²SCAN, with Bader's analysis of the density", "program": "our DFT code", "known_error": "In our tests on over 100 crystals, our DFT code's and VASP's mean charges of an element differed by 0.01 e in the median, and by about 0.3 e at most, in perchlorates, where our DFT code's match a calculation with all the electrons."}, "notes": ["A Bader charge is not an oxidation state: in a salt it's usually smaller, and in an alloy it also counts how the atoms share the space.", "Our own script averages the atoms' charges, and gives any maximum of the density on a bond between two like atoms of a non-metal or metalloid to those atoms.", "The values leave out spin–orbit coupling."], "caution": "The crystal's structure or ground state is in some doubt; see the notes after the results.", "values": {"mean_charges_e": {"Co": 0.24, "Sb": 0.48, "S": -0.73}, "mean_basin_volumes_Å3": {"Co": 11.5, "Sb": 20.5, "S": 18.5}}, "structure": {"cell": {"a": 5.845, "b": 5.924, "c": 11.669}, "sites": [["Co", "8c", 0.0152, 0.1801, 0.1401], ["Sb", "8c", 0.1297, 0.1916, 0.9305], ["S", "8c", 0.1254, 0.5563, 0.1859]], "relaxed_in": "r²SCAN", "starting_structure": "a calculated one from the Materials Project"}, "ground_state": {"method": "r²SCAN", "program": "our DFT code", "energy_above_hull_meV_per_atom": 50, "magnetic_order": "none"}, "notes_on_the_results": {"notes": ["The remaining notes are on the crystal's structure and ground state.", "The crystal lies 50 meV per atom above another structure of this formula, a measured one (COD 9004094) in space group Pbca too but with its atoms arranged differently.", "In r²SCAN, a gap as narrow as this crystal's is often half the real one, or less."]}, "run_times": {"this_property": ["Our DFT code, r²SCAN single point with Bader charges (24 atoms, 100 k-points): 23 s on 16 vCPUs (AMD EPYC)."]}}